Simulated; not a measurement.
{"formula": "CsSmGeSe4", "space_group": "P2_12_12_1", "property": "relaxed structure and ground state", "method": {"name": "r²SCAN", "program": "our DFT code", "in_general": "The crystal is relaxed with density functional theory in our DFT code, a plane-wave PAW code, using r²SCAN, a meta-GGA functional, with spin. DFT starts from a learned potential's guess (PET-MAD or PET-OMat) where that lies near the starting structure, and from the starting structure too where the guess goes far. A few collinear magnetic orders are tried wherever a moment survives, and the relaxation keeps the starting symmetry unless such an order lowers it. All this is at 0 K, for perfectly ordered crystals, without zero-point energy, spin–orbit coupling, a Hubbard U or long-range dispersion forces.", "caveats": ["Sm's empty 4f level may really lie below the conduction band, and narrow the gap.", "Holding 4f in the core leaves false steps in formation energy. Beyond La's own error against measurement, our sesquioxides in plain r²SCAN are bound too weakly by 0.4 eV for each Pr, 0.25 for Nd and 0.1 for Sm, and too strongly by up to 0.1 for Tb to Er and 0.2 for Tm.", "The steps are smaller in alloys. The energy above competing phases mostly cancels these steps. A frozen 4f shell overstates the lanthanides' contraction. In our r²SCAN tests against measured cells, insulators' volumes were typically 2% too large with Pr or Nd and 1 to 2% too small with Dy to Tm, against 0.5% too large with Y, La or Lu.", "Our PAW files hold the 4f electrons of Sm in the core, as those of a trivalent ion, so its 4f moments and levels are left out unless a method treats that shell by name."]}, "notes": ["Sm is calculated as trivalent, with its 4f electrons held in the core, so their moment and levels are left out. Its PAW file is pslibrary's, regenerated by Quantum ESPRESSO 7.5's atomic code with an added f projector that was set by agreement with VASP.", "Holding 4f in the core leaves false steps in formation energy. Beyond La's own error against measurement, our sesquioxides in plain r²SCAN are bound too weakly by 0.4 eV for each Pr, 0.25 for Nd and 0.1 for Sm, and too strongly by up to 0.1 for Tb to Er and 0.2 for Tm. Gd's and Lu's, with 4f in the valence, are 0.15 and 0.2 too weak on that scale. The steps are smaller in alloys. The energy above competing phases mostly cancels these steps. A frozen 4f shell overstates the lanthanides' contraction. In our r²SCAN tests against measured cells, insulators' volumes were typically 2% too large with Pr or Nd and 1 to 2% too small with Dy to Tm, against 0.5% too large with Y, La or Lu. Sm's empty 4f level may really lie below the conduction band, and narrow the gap."], "values": {"volume_Å3_per_atom": 32.16, "density_g_per_cm3": 4.96, "band_gap_eV": 2.13, "least_direct_gap_eV": 2.13, "magnetic_order_without_4f_moments": "none"}, "structure": {"cell": {"a": 6.802, "b": 7.136, "c": 18.549}, "sites": [["Cs", "4a", -0.0125, 0.0067, 0.0308], ["Sm", "4a", 0.2074, 0.5181, 0.7268], ["Ge", "4a", 0.2108, 0.0177, 0.3338], ["Se", "4a", 0.0563, 0.7429, 0.855], ["Se", "4a", 0.0615, 0.5144, 0.0902], ["Se", "4a", 0.0965, 0.2556, 0.8471], ["Se", "4a", 0.1007, 0.0841, 0.2164]], "relaxed_in": "r²SCAN", "starting_structure": "a measured one from the Crystallography Open Database", "before_relaxation": {"space_group": "P2_12_12_1", "cell": {"a": 6.707, "b": 7.067, "c": 18.334}, "sites": [["Cs", "4a", 0.007, 0.0073, 0.0307], ["Sm", "4a", 0.2068, 0.5184, 0.7265], ["Ge", "4a", 0.2108, 0.0177, 0.3356], ["Se", "4a", 0.0556, 0.7395, 0.8564], ["Se", "4a", 0.0641, 0.5145, 0.0879], ["Se", "4a", 0.0958, 0.2576, 0.8492], ["Se", "4a", 0.1034, 0.0794, 0.2161]]}}, "measured": ["Measured at 298 K: a = 6.707 Å, b = 7.067 Å and c = 18.334 Å (Martin and Dorhout, Inorganic Chemistry, 2003; COD 4310304). The relaxed volume is 3.6% larger. In the measured cell, the relaxed fractional coordinates put every atom within 0.14 Å of its measured place."], "notes_on_the_results": {"notes": ["Relaxed CsSmGeSe₄: space group P2_12_12_1, 28 atoms in the primitive cell, 32.16 Å³ per atom, 4.96 g/cm³", "Neighbours: Cs has 9 Se at 3.57 to 4.51 Å and 3 Ge (1 at 4.19, 1 at 4.51 and 1 at 4.63 Å) [1 more Se at 4.76 Å]. Sm has 7 Se at 2.97 to 3.13 Å. Ge has 4 Se (1 at 2.33, 1 at 2.35 and 2 at 2.36 Å) [GeSe₄ tetrahedron, angles 102 to 116°]. Se1 and Se3 have 1 Ge at 2.36 Å, 2 Sm at 3.00 to 3.06 Å and 2 Cs at 3.79 to 4.03 Å. Se2 has 1 Ge at 2.33 Å, 1 Sm at 2.99 Å and 4 Cs (3 at 3.67 to 3.82 and 1 at 4.51 Å). Se4 has 1 Ge at 2.35 Å, 2 Sm at 2.97 and 3.13 Å and 1 Cs at 3.57 Å. The shortest Sm–Ge distance is 3.57 Å.", "DFT ends in this structure both from the starting structure and from a learned potential's guess.", "Formation energy: −1.370 eV per atom, from bcc Cs (space group Im-3m), rhombohedral Sm (space group R-3m), Ge (space group Fd-3m) and trigonal Se (space group P3_121).", "Magnetism: no moments survive from a start with parallel spins. Sm's 4f moment is left out, since its 4f electrons are held in the core.", "Band gap (r²SCAN): 2.13 eV, direct, at Γ."]}, "run_times": {"this_calculation": ["The learned potential PET-OMat, first guess at the structure, which DFT may not use (28 atoms): 8 s on 4 vCPUs (AMD EPYC).", "Our DFT code, r²SCAN single point, 2 runs (28 atoms, 12 k-points, spin-polarised): 77 to 80 s each on 4 vCPUs (AMD EPYC).", "Our DFT code, r²SCAN single point (28 atoms, 50 k-points): 26 s on 16 vCPUs (AMD EPYC).", "Our DFT code, r²SCAN relaxation, 2 runs (28 atoms): 14 s (8 k-points, 5 steps) and 51 s (12 k-points, 7 steps) on 16 vCPUs.", "Our DFT code, r²SCAN single point with band energies (28 atoms, 12 k-points, bands at 33 k-points): 26 s on 16 vCPUs (AMD EPYC).", "Our DFT code, r²SCAN single point with band energies (28 atoms, 12 k-points, bands at 4 k-points): 58 s on 4 vCPUs (AMD EPYC).", "Together these used 46 vCPU-minutes."]}}